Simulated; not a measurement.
{"formula": "InTe", "space_group": "Fm-3m", "property": "surface energy and work function", "of": {"face": "(1 1 1)", "terminations": ["In, with Te at 1.79 Å beneath it as cut", "Te, with In at 1.79 Å beneath it as cut"]}, "method": {"name": "r²SCAN+rVV10 on a slab", "program": "dft", "known_error": "In our r²SCAN tests, work functions were 0.2 eV too low on average and up to 0.7 (37 faces of 16 crystals), and five elements' mean surface energies within 21% of measurement; compounds' are untested."}, "notes": ["The surface stress is rough: in our test on one face of a metal, it went from 0.8 to 1.9 N/m with the mesh and the thickness.", "The cut breaks 18.1 In–Te (3.10 Å) bonds per nm², for the two new faces together.", "The slab's two sides differ, so its energy and stress are their means, and any pair of numbers is in the order of the terminations.", "The slab is bare and stoichiometric. A learned potential (PET-OMat) chose its cut and starting positions, from which r²SCAN+rVV10 relaxed it, with its middle held. A reconstruction may have been missed, and no other thickness was tried.", "The values leave out spin–orbit coupling.", "The remaining notes are on the crystal's structure and ground state.", "The measured crystal that matches it was made under high pressure, and may be only metastable at normal pressure.", "A real form can lie above another if it is made at high pressure or temperature. DFT can also misrank two forms, as r²SCAN puts rutile above anatase, and hcp Co above bcc."], "caution": "The crystal's structure or ground state is in some doubt; see the notes after the results.", "values": {"mean_surface_energy_J_per_m2": 0.4, "work_function_eV": [4.15, 5.08], "mean_tensile_surface_stress_averaged_over_directions_N_per_m": 1.2, "outer_atoms_move_out_from_slab_middle_A": [{"In": 0.13}, {"Te": -0.16}]}, "structure": {"cell": {"a": 6.19}, "sites": [["In", "4a", 0, 0, 0], ["Te", "4b", 0.5, 0.5, 0.5]], "relaxed_in": "r²SCAN+rVV10", "starting_structure": "a measured one from the Crystallography Open Database", "slab": {"atoms": 8, "thickness_A": 14.3, "surface_cell": {"a": 4.38, "b": 4.38, "gamma": 120.0}}}, "ground_state": {"method": "r²SCAN+rVV10", "program": "dft", "energy_above_hull_meV_per_atom": 48, "magnetic_order": "none"}, "notes_on_the_results": {"notes": ["Another cut of this face gives 0.4 J/m².", "The remaining notes are on the crystal's structure and ground state.", "The crystal lies 48 meV per atom above another structure of this formula, one built by analogy with a form of InSe, in space group R3m."]}, "run_times": {"this_property": ["The learned potential PET-OMat, first guess at the structure, which DFT may not use (2 atoms): 9 s on 4 vCPUs (Intel Xeon).", "The learned potential PET-OMat, screening and relaxations of candidate slabs, 3 runs (at most 112 atoms): from 26 s (1 face) to 2.3 min (8 faces) on 16 vCPUs (AMD EPYC), summing to 3.2 min.", "r²SCAN+rVV10 relaxation in a fixed cell, 5 runs (cell with vacuum): from 28 s (10 atoms, 81 k-points, 3 steps) to 3.5 min (28 atoms, 30 k-points, 4 steps) on 16 vCPUs, summing to 7.1 min.", "r²SCAN+rVV10 single point, 7 runs: from 20 s (2 atoms, 3,211 k-points) to 52 s (4 atoms, 1,976 k-points) on 4 vCPUs (AMD EPYC), summing to 3.4 min.", "r²SCAN+rVV10 single point, 3 runs (cell with vacuum): from 14 s (14 atoms, 117 k-points) to 1.9 min (28 atoms, 63 k-points) on 16 vCPUs (AMD EPYC), summing to 2.8 min.", "Together these used 3.7 vCPU-hours.", "These runs were for 5 cuts of its faces together."]}}